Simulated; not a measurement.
{"step": "TiF2* → TiF* + F*", "covered_by": "Al*, 24 in the cell, or 17.5 a nm²", "face": "γ-TiAl(110)", "about": "Part of a network of reactions for the thermal atomic layer deposition of TiAl on itself. The slab was cut from the crystal at rev-vdW-DF2's lattice (a = 2.808, c = 4.064 Å), and is 8.4 Å thick, with its lowest 57% of atoms held and Al outermost. Its indices are those of the usual four-atom cell, whose a is √2 times that one. In rev-vdW-DF2 it had the lowest surface energy, by only 1 to 3%, of 8 endings of 5 low-index faces that aren't polar, each in its smallest cell, at chemical potentials midway between those of the film's equilibria with its two neighbouring solids. In rev-vdW-DF2's tests of this slab with Cl, CO and an adatom, a finer k-mesh than the energies' moved an energy of adsorption by up to 0.02 eV (1.3%), a wider cell (where the site was the same) by 0.02 eV (1.4%), and more held layers by 0.09 eV (6.0%), where the percentages are of those energies' mean size. The film is taken to be this form of the crystal, though it may grow in another, or be amorphous. The clean slab has no moment in rev-vdW-DF2, but r²SCAN+rVV10 has a magnetic state that is 5 meV an atom lower, which isn't used.", "method": "Plane-wave PAW DFT in our DFT code. rev-vdW-DF2 made the structures and vibrations, from starts that learned potentials proposed, and r²SCAN+rVV10, optB88-vdW and RPBE are single points on those structures. optB88-vdW is close kin to rev-vdW-DF2, so their agreement shows little. RPBE has no dispersion, so it binds large fragments too weakly, to the slab and to each other. A star marks what is adsorbed. Energies are electronic, with no zero-point energy unless they say so. PET-MAD ran with D3 dispersion. The slab is Al48Ti36, with its lowest 48 atoms held, in a cell of 1.37 nm² by 27.5 Å, with a dipole correction. Its k-mesh is 2×2 shifted for structures and 3×3 for energies, which are extrapolated from a Gaussian smearing of 0.2 eV. Each energy had a search for lower electronic states. rev-vdW-DF2's also tested for a magnet, and the other methods have spin only where it found one. In a bond or a structure the slab's atoms are marked (s) and the layer's (l), and z is from the slab's highest atom under the layer alone. Atoms count as bonded within 1.22 times the sum of their covalent radii plus 0.1 Å, and hollows of different stacking aren't told apart. Wavenumbers are with the slab held still, so by the reduced mass the stretch of a bond to one of its atoms is too low, by up to about half where that atom is much the lighter. The layer is held still too, so the stretch of a heavy atom's bond to one of its light atoms can be several times too low. The layer serves as the surface. Its atoms stay near their places in the lowest arrangement found in which all touch the slab, and none of the slab's moves by over about 1.8 Å. Each energy is taken against that layer alone. Whatever the equation names is added to the whole layer. Whether such a layer would form, or last at a process's temperature, isn't tested here. Each reactant and product is at its lowest found, in a cell of its own with the whole layer.", "the_layer_alone_in_rev-vdW-DF2": {"copies_by_their_bonds": {"Al to 4 Al and 1 Ti": 12, "Al to 1 Al": 12}, "contacts_of_bonding_length_between_copies": {"Al–Al": 72}}, "search": "The learned potential PET-MAD began 18 scans and 40 guesses with the bonds half made, and refined the lowest. DFT tried 2 of its lowest paths, and a lower one may exist. Moves between sites are taken to be faster than the step.", "known_errors": ["Against 15 barriers of small molecules on Ru, Rh, Ir and NiAl, derived from measurements (three are those of functionals that match molecular beams, one of them RPBE), the mean absolute error was 0.41 eV (46% of the mean size) in rev-vdW-DF2, 0.50 (55%) in r²SCAN+rVV10, 0.35 (39%) in optB88-vdW and 0.16 (18%) in RPBE. On average rev-vdW-DF2 put the 7 from the gas 0.56 eV (77%) too low, the 5 splittings on the surface 0.29 eV (31%) too low and the 3 recombinations 0.28 eV (22%) too high. In rev-vdW-DF2, 29 differences between them of over 0.2 eV (0.87 on average) were 58% off, and 86% had the right sign. So rev-vdW-DF2 missed our pass mark (0.2 eV and 25%, with differences under 50% off and 85% right in sign). RPBE met it. Trends between faces are barely tested. No measured case had a halogen, a precursor or a large ligand, or was on Mo or a silicide.", "In all 26 whole reactions that were checked against tabulated enthalpies (of metal halides, carbonyls and RuO₄), all four methods put the way from the gaseous precursor to the film too far uphill, by a mean 1.6 to 1.9 eV a molecule (47% to 57% of the mean size). Their spread doesn't show this error, and how it's shared among the steps is unknown.", "That check is of clean faces. Among spectators only two values were checked, water's binding among O on Ru and CO's barrier to burning among O on Rh (with 0.44 of a layer, against the measured 0.5), and the mean absolute error was 0.18 eV (20% of the mean size) in rev-vdW-DF2, 0.33 (37%) in r²SCAN+rVV10, 0.18 (21%) in optB88-vdW and 0.27 (30%) in RPBE. These are too few for a pass.", "A lower arrangement may exist. A fragment that is no step's reactant has seldom had such a start.", "Of 161 random states and tops on covered faces, a search twice as long from another seed found one lower by over 0.1 eV for 29 (18%), by 1.12 eV at most, and only a higher one for 25. It found one for 1 of the 2 that had none.", "In 14 random cases with no spin in the narrower cells, VASP's r²SCAN+rVV10 gave the saddles' heights over their two ends within 0.008 eV of this program's on average (1.0% of their mean size), and 0.04 eV at worst."], "outcome": "The top is a saddle that was converged on DFT's forces, with a negative curvature along its mode. DFT relaxations from its two sides gave the structures before and after it. Those could stop at 0.05 eV/Å, so either may be a shelf and no true minimum.", "top_above_the_reactants_eV": {"covered": {"rev-vdW-DF2": 0.57, "r²SCAN+rVV10": 0.65, "optB88-vdW": 0.55, "RPBE": 0.51, "range": "0.14 eV, 25% of their mean size (0.10 eV without RPBE)"}, "clean": {"rev-vdW-DF2": 1.14, "r²SCAN+rVV10": 1.35, "optB88-vdW": 1.13, "RPBE": 1.11}}, "top_above_the_products_eV": {"covered": {"rev-vdW-DF2": 0.48, "r²SCAN+rVV10": 0.54, "optB88-vdW": 0.47, "RPBE": 0.44, "range": "0.10 eV, 21% of their mean size (0.07 eV without RPBE)"}, "clean": {"rev-vdW-DF2": 0.3, "r²SCAN+rVV10": 0.36, "optB88-vdW": 0.28, "RPBE": 0.37}}, "reaction_energy_eV": {"covered": {"rev-vdW-DF2": 0.09, "r²SCAN+rVV10": 0.1, "optB88-vdW": 0.08, "RPBE": 0.07, "range": "0.03 eV, of values near zero (0.02 eV without RPBE)", "signs": "agree"}, "clean": {"rev-vdW-DF2": 0.84, "r²SCAN+rVV10": 0.99, "optB88-vdW": 0.85, "RPBE": 0.74}}, "rise_of_the_top_from_the_clean_face_eV": {"rev-vdW-DF2": -0.09, "r²SCAN+rVV10": -0.24, "optB88-vdW": -0.07, "RPBE": -0.16, "range": "0.17 eV, 121% of their mean size (0.17 eV without RPBE)", "signs": "agree"}, "rates": {"about": "By transition-state theory, at kT/h over the highest in free energy of the top and the two sides, with no tunnelling, diffusion or count of equivalent paths. Where two fragments meet, a constant is per site, and is to be multiplied by both coverages. The adsorbate's atoms vibrate harmonically on a rigid slab, with imaginary modes and those under 50 cm⁻¹ raised to that, which understates the entropy of what is loosely bound. They leave out the layer's own vibrations and the entropy of its arrangements.", "°C": [200, 300, 400], "forward": {"rev-vdW-DF2_zero_point_change_to_the_top_eV": -0.01, "rev-vdW-DF2_prefactor_over_the_top_at_300_°C_per_s": "9.1e+12", "log10_rate_constant_per_s": {"rev-vdW-DF2": [7.0, 8.1, 8.8], "r²SCAN+rVV10": [6.2, 7.4, 8.2], "optB88-vdW": [7.2, 8.2, 9.0], "RPBE": [7.7, 8.6, 9.3], "range": [1.5, 1.2, 1.1], "range_without_RPBE": [1.0, 0.8, 0.8]}}, "backward": {"rev-vdW-DF2_zero_point_change_to_the_top_eV": -0.01, "rev-vdW-DF2_prefactor_over_the_top_at_300_°C_per_s": "7.5e+12", "log10_rate_constant_per_s": {"rev-vdW-DF2": [7.8, 8.7, 9.4], "r²SCAN+rVV10": [7.1, 8.1, 8.9], "optB88-vdW": [7.9, 8.8, 9.4], "RPBE": [8.3, 9.1, 9.6], "range": [1.2, 1.0, 0.7], "range_without_RPBE": [0.8, 0.7, 0.5]}}}, "in_rev-vdW-DF2": {"apart": {"TiF2*": "Ti to 5 Al; F to 1 Al", "TiF*": "Ti to 5 Al", "F*": "F to 2 Al"}, "along_the_path": {"before": {"eV_against_the_top_on_the_structures_mesh": -0.57, "parting_Ti1–F2_Å": 2.0, "bonded": "Ti to 5 Al; F to 1 Al"}, "top": {"eV_against_the_top_on_the_structures_mesh": 0.0, "parting_Ti1–F2_Å": 3.14, "bonded": "Ti to 5 Al; F to 1 Al"}, "after": {"eV_against_the_top_on_the_structures_mesh": -0.39, "parting_Ti1–F2_Å": 3.81, "bonded": "Ti to 5 Al; F to 2 Al"}}, "at_the_top": {"bonds_to_the_slab_Å": {"Ti1–Al(l)": [2.65, 2.73, 2.76, 2.78, 2.89], "F2–Al(l)": [1.72]}, "own_bonds_Å": {"Ti1–F3": 1.78}, "bader_charge_e": -0.4, "bader_charges_e": {"Ti1": 1.16, "F2": -0.92, "F3": -0.65}, "work_function_eV": {"the_layer_alone": 4.44, "with_it": 4.93}, "wavenumbers_cm-1": "88i 59 67 80 144 158 213 523 687", "structure_Å": "Ti1 0.00 0.00 4.03; F2 -2.10 2.30 4.43; F3 -0.01 -0.11 5.81; Al(l) -0.06 0.38 1.30; Al(l) -2.13 1.57 2.88; Al(l) 1.85 1.76 2.92; Al(l) -2.17 -1.20 2.88; Al(l) 2.10 -1.15 2.88"}}, "doubts": ["Some of these results are doubtful; see the notes after them."], "notes_on_the_results": {"doubts": ["TiF2* on the clean face has a moment, but r²SCAN+rVV10 would make the whole slab a magnet. So that method ran without spin, and its energy includes rev-vdW-DF2's change with spin, of -0.01 eV.", "TiF2* on the clean face has a moment in RPBE that differs from rev-vdW-DF2's by over 2 μB, so that energy may include the slab's own magnetism.", "TiF* on the clean face has a moment, but r²SCAN+rVV10 would make the whole slab a magnet. So that method ran without spin, and its energy includes rev-vdW-DF2's change with spin, of -0.01 eV.", "TiF* on the clean face has a moment in RPBE that differs from rev-vdW-DF2's by over 2 μB, so that energy may include the slab's own magnetism.", "The clean face's top has a moment, but r²SCAN+rVV10 would make the whole slab a magnet. So that method ran without spin, and its energy includes rev-vdW-DF2's change with spin, of -0.05 eV.", "The clean face's top has a moment in RPBE that differs from rev-vdW-DF2's by over 2 μB, so that energy may include the slab's own magnetism."]}, "run_times": ["a search for a fragment's layers with the learned potential PET-MAD (114 atoms): 3,559 s on 16 vCPUs (AMD EPYC).", "anneals by molecular dynamics, and relaxations with a learned potential, and not DFT (108 atoms): 106 s on one shared H100.", "relaxations with a learned potential, and not DFT (108 atoms): 1 s on one shared H100.", "rev-vdW-DF2 relaxation of a slab in our DFT code, 2 runs (108 atoms): 40 to 132 s each on 16 vCPUs (AMD EPYC, Intel Xeon).", "rev-vdW-DF2 single point on a slab in our DFT code, with a search for lower electronic states, 4 runs (108 to 111 atoms): 56 to 1,200 s each on 16 vCPUs (Intel Xeon).", "a search for a fragment's poses with the learned potential PET-MAD (111 atoms): 685 s on 16 vCPUs (Intel Xeon).", "a search for a step's saddles with the learned potential PET-MAD (111 atoms): 915 s on 16 vCPUs (AMD EPYC).", "rev-vdW-DF2 search for a saddle and its ends in our DFT code, with the learned potential PET-MAD choosing the steps (111 atoms): 2,436 s on 16 vCPUs (Intel Xeon).", "r²SCAN+rVV10 single point on a slab in our DFT code, with a search for lower electronic states, 2 runs (108 to 111 atoms): 217 to 381 s each on 16 vCPUs (AMD EPYC, Intel Xeon).", "optB88-vdW single point on a slab in our DFT code, with a search for lower electronic states, 2 runs (108 to 111 atoms): 52 to 72 s each on 16 vCPUs (AMD EPYC).", "RPBE single point on a slab in our DFT code, with a search for lower electronic states, 2 runs (108 to 111 atoms): 77 to 88 s each on 16 vCPUs (Intel Xeon).", "rev-vdW-DF2 force constants of an adsorbate by finite differences in our DFT code (111 atoms): 282 s on 16 vCPUs (AMD EPYC)."]}